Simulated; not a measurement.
{"formula": "BaInAlF6", "space_group": "P3m1", "property": "surface energy and band edges", "of": {"face": "(0 1 -1 1)", "terminations": ["2 F, with F at 0.94 Å beneath it as cut", "2 F, with InF at 0.86 Å beneath it as cut"]}, "method": {"name": "r²SCAN on a slab", "program": "dft"}, "notes": ["The cut breaks 13.0 Ba–F (2.77 to 3.09 Å) and 7.8 In–F (2.68 to 2.82 Å) bonds per nm², for the two new faces together.", "The slab's two sides differ, so its energy and stress are their means, and any pair of numbers is in the order of the terminations.", "The slab is bare and stoichiometric. A learned potential (PET-OMat) chose its cut.", "The remaining notes are on the crystal's structure and ground state.", "The gap of a halide in r²SCAN is typically 25 to 35% too narrow, by our tests."], "caution": "Some of these results are doubtful; see the notes after them.", "values": {"mean_surface_energy_J_per_m2": null, "ionisation_energy_eV": null, "electron_affinity_eV": null}, "structure": {"cell": {"a": 5.639, "c": 4.739}, "sites": [["Ba", "1a", 0, 0, 0], ["In", "1b", "1/3", "2/3", 0.4555], ["Al", "1c", "2/3", "1/3", 0.6624], ["F", "3d", 0.514, 0.486, 0.8815], ["F", "3d", 0.8236, 0.1764, 0.4579]], "relaxed_in": "r²SCAN", "starting_structure": "a calculated one from the Alexandria database", "slab": {"atoms": 54, "thickness_A": 20.4, "surface_cell": {"a": 5.64, "b": 7.37, "gamma": 112.5}}}, "ground_state": {"method": "r²SCAN", "program": "dft", "energy_above_hull_meV_per_atom": 50, "magnetic_order": "none"}, "notes_on_the_results": {"notes": ["Those differ slightly, which adds to the error of any difference between the runs, and can by itself fail a check.", "As cut, the slab has an electric field inside, from a polar cut or from charge that passes between its sides, and it wasn't relaxed. Another termination of this face needn't have one. Such a field tilts a slab's levels, and makes its energy depend on its thickness. So its figures are unreliable, and none is given as a value."], "on_the_method": {"known_error": "None applies, since it gives no value."}}, "run_times": {"this_property": ["The learned potential PET-OMat, first guess at the structure, which DFT may not use (9 atoms): 11 s on 4 vCPUs (AMD EPYC).", "The learned potential PET-OMat, screening and relaxations of candidate slabs, 5 runs (at most 128 atoms): from 71 s (1 face) to 6.4 min (12 faces) on 16 vCPUs, summing to 13 min.", "r²SCAN single point, 10 runs: from 24 s (54 atoms, 16 k-points, cell with vacuum) to 3.5 min (54 atoms, 100 k-points, cell with vacuum) on 16 vCPUs, summing to 12 min.", "r²SCAN single point, 6 runs: from 12 s (9 atoms, 135 k-points) to 42 s (36 atoms, 6 k-points, cell with vacuum) on 4 vCPUs (Intel Xeon), summing to 2.0 min.", "r²SCAN single point, 2 runs (45 atoms, cell with vacuum): 78 s (20 k-points) and 8.6 min (120 k-points) on 16 vCPUs (Intel Xeon).", "r²SCAN relaxation in a fixed cell, 2 runs (8 k-points, cell with vacuum): 21 s (36 atoms, 6 steps) and 51 s (54 atoms, 8 steps) on 16 vCPUs (Intel Xeon).", "r²SCAN single point with band energies (54 atoms, 15 k-points, bands at 22 k-points, cell with vacuum): 80 s on 16 vCPUs (Intel Xeon).", "r²SCAN single point with band energies, 2 runs (9 atoms, bands at 1 k-point): 7 s (48 k-points) and 8 s (80 k-points) on 4 vCPUs (Intel Xeon).", "HSE06 single point with band energies (9 atoms, 48 k-points, bands at 1 k-point): 14 s on 16 vCPUs (AMD EPYC).", "HSE06 single point (36 atoms, 6 k-points, cell with vacuum): 38 s on 16 vCPUs (AMD EPYC).", "Together these used 10 vCPU-hours.", "These runs were for 7 cuts of its faces together."]}}